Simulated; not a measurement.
{"fragment": "CH2C", "formula": "C2H2", "face": "tetragonal MoSi₂(112)", "about": "Part of a network of reactions for the thermal atomic layer deposition of MoSi2 on itself. The slab was cut from the crystal at rev-vdW-DF2's lattice (a = 3.215, c = 7.867 Å), and is 8.3 Å thick, with its lowest 57% of atoms held and Si outermost. In rev-vdW-DF2 it had the lowest surface energy of 19 endings of 9 low-index faces that aren't polar, each in its smallest cell, at chemical potentials midway between those of the film's equilibria with its two neighbouring solids. In rev-vdW-DF2's tests of this slab with Cl, CO and an adatom, a finer k-mesh than the energies' moved an energy of adsorption by up to 0.02 eV (1.8%), a wider cell (where the site was the same) by 0.03 eV (2.3%), and more held layers by 0.09 eV (7.4%), where the percentages are of those energies' mean size. Its outer atoms shift off their symmetric places, in patterns that lie within 0.02 eV a cell of one another. The film is taken to be this form of the crystal, though it may grow in another, or be amorphous.", "method": "Plane-wave PAW DFT. rev-vdW-DF2 made the structures and vibrations, from starts that learned potentials proposed, and r²SCAN+rVV10, optB88-vdW and RPBE are single points on those structures. optB88-vdW is close kin to rev-vdW-DF2, so their agreement shows little, and RPBE has no dispersion, so it binds large fragments too weakly. A star marks what is adsorbed. Each fragment is alone in its cell on a clean face, where a film that grows is crowded and rough. Energies are electronic, with no zero-point energy unless they say so. The slab is Mo24Si60, with its lowest 48 atoms held, in a cell of 1.24 nm² by 25 Å, with a dipole correction. Its k-mesh is 2×2 shifted for structures and 3×3 for energies, which are extrapolated from a Gaussian smearing of 0.2 eV. Each energy had a search for lower electronic states. rev-vdW-DF2's also tested for a magnet, and the other methods have spin only where it found one. Free molecules and solids were relaxed in rev-vdW-DF2 too, in cells and meshes of their own, and each method has one cutoff for them and the slab. Atoms count as bonded within 1.22 times the sum of their covalent radii plus 0.1 Å, and hollows of different stacking aren't told apart. Wavenumbers are with the slab held still, so by the reduced mass the stretch of a bond to one of its atoms is too low, by up to about half where that atom is much the lighter.", "search": "The learned potential PET-MAD relaxed 40 starts, which were made by docking it at random sites. It then tried 16 changes to the lowest. Another learned potential relaxed 96 more starts. DFT relaxed 2 of the proposed structures.", "known_errors": ["Against 9 binding energies of H, O and small molecules on Ru, Rh and Ir, derived from measurements, the mean absolute error was 0.33 eV (29% of the mean size) in rev-vdW-DF2, 0.49 (43%) in r²SCAN+rVV10, 0.33 (29%) in optB88-vdW and 0.29 (25%) in RPBE. In rev-vdW-DF2, all of them were too strong. RPBE's error is mostly that of NH₃ and two alkanes, which it binds too weakly or not at all. In rev-vdW-DF2, 7 differences between them of over 0.2 eV (0.61 on average) were 25% off, and 100% had the right sign. So rev-vdW-DF2 missed our pass mark (0.2 eV and 25%, with differences under 50% off and 85% right in sign). Trends between faces are barely tested. No measured case had a halogen, a precursor or a large ligand, or was on Mo or a compound.", "A random 75 early fragments were searched again, about three times as hard and from another seed. In rev-vdW-DF2 that found a state over 0.1 eV lower (3% of a mean formation energy) in 6 of them, by at most 0.8 eV. The larger ones among them had had about 50 to 65 starts on PET-MAD, where later ones have 112."], "formation_energy_eV": {"reaction": "2 CH4(g) → CH2C* + 3 H2(g)", "rev-vdW-DF2": 2.03, "r²SCAN+rVV10": 2.25, "optB88-vdW": 2.02, "RPBE": 2.75, "range": "0.73 eV, 32% of their mean size (0.23 eV without RPBE)", "signs": "agree"}, "in_rev-vdW-DF2": {"bonded": "C to 1 Mo and 2 Si; C to 1 Mo", "bonds_to_the_slab_Å": {"C1–Si(s)": [1.86, 1.88], "C1–Mo(s)": [2.27], "C2–Mo(s)": [2.47]}, "own_bonds_Å": {"C1–C2": 1.42, "C2–H3": 1.1, "C2–H4": 1.1}, "bader_charge_e": -1.6, "bader_charges_e": {"C1": -1.52, "C2": -0.16, "H3": 0.04, "H4": 0.04}, "work_function_eV": {"clean": 4.58, "with_it": 4.36}, "d_band_centre_of_the_bonded_atoms_when_clean_eV": -0.28, "largest_move_of_a_slab_atom_Å": 0.64, "wavenumbers_cm-1": "219 238 404 497 625 751 910 1066 1231 1429 2982 3061", "poses_and_their_eV_above_it_on_the_structures_mesh": [["C to 1 Mo and 2 Si; C to 1 Mo", 0.0], ["C to 1 Mo and 2 Si; C to 1 Si", 0.3]], "structure_Å": "C1 0.00 0.00 0.63; C2 -1.12 -0.55 1.29; H3 -1.11 -1.61 1.57; H4 -1.75 0.09 1.92; Mo(s) -1.45 -0.09 -1.11; Si(s) 1.16 -1.00 -0.42; Si(s) 0.07 1.82 0.14"}, "doubts": ["Some of these results are doubtful; see the notes after them."], "notes_on_the_results": {"doubts": ["It moves distant atoms of the slab by up to 0.45 Å, so its energy may include a change of the face itself."]}, "run_times": ["a search for a fragment's poses with the learned potential PET-MAD (88 atoms): 212 s on 16 vCPUs (AMD EPYC).", "relaxations with a learned potential, and not DFT (88 atoms): 8 s on one shared H100.", "rev-vdW-DF2 relaxation of a slab, 3 runs (84 to 88 atoms): 23 to 127 s each on 16 vCPUs (AMD EPYC).", "rev-vdW-DF2 single point on a slab, with a search for lower electronic states, 3 runs (84 to 88 atoms): 16 to 303 s each on 16 vCPUs (AMD EPYC).", "r²SCAN+rVV10 single point on a slab, with a search for lower electronic states, 2 runs (84 to 88 atoms): 92 to 186 s each on 16 vCPUs (AMD EPYC).", "optB88-vdW single point on a slab, with a search for lower electronic states, 2 runs (84 to 88 atoms): 29 to 65 s each on 16 vCPUs (AMD EPYC).", "RPBE single point on a slab, with a search for lower electronic states, 2 runs (84 to 88 atoms): 41 to 96 s each on 16 vCPUs (AMD EPYC, Intel Xeon).", "rev-vdW-DF2 force constants of an adsorbate by finite differences in the DFT code (88 atoms): 698 s on 16 vCPUs (Intel Xeon)."]}